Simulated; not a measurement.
{"formula": "MnPt8Ga2", "space_group": "C2/m", "property": "relaxed structure and formation energy", "method": {"name": "r²SCAN", "program": "our DFT code", "known_error": "On magnetic metals in our tests, it missed measured formation enthalpies by 0.08 eV per atom and volumes by 2% on average. Its competing phases and elements may have used any of our builds. Put on one zero, their energies agreed within 0.13 meV per atom in nine of ten, but about one magnetic run in fifty ended in another state."}, "notes": ["A learned potential took the relaxation's first steps, and DFT finished it. No distortion of lower symmetry was looked for, except any that an order of spins or orbitals brings, so the crystal may be unstable against one.", "The values with spin–orbit coupling rest on a further run, with no atom moved and the spins started along c. All the others leave it out. In our tests on six compounds, our DFT code and VASP differed by 0.01 eV per atom on average in the coupling's effect on the formation energy.", "The hull is built from a list of measured and predicted phases of these elements, in the same method. Most of those were relaxed by a learned potential and then loosely by DFT, which in a few left the potential's cell as it was.", "In our tests the cohesive energies of 22 transition metals missed by 0.4 eV per atom on average, and a compound carries its elements' errors in proportion.", "The states at the Fermi level are averaged over about 0.1 eV.", "A label such as Pt1 counts that element's sites, in the structure's order.", "The formation energy is relative to antiferromagnetic δ-Mn (lower in r²SCAN than its usual form), fcc Pt and α-Ga.", "Our list of phases has no other structure of this formula, so none was compared.", "r²SCAN can give a metal moments that are too large, or that the real one lacks, and can choose the wrong order."], "values": {"formation_energy_eV_per_atom": -0.434, "energy_above_hull_meV_per_atom": 84, "cohesive_energy_eV_per_atom": 5.38, "band_gap_eV": 0.0, "states_at_fermi_level_per_eV_per_atom": 0.69, "unenhanced_sommerfeld_coefficient_mJ_per_K2_per_mol_of_atoms": 1.63, "density_g_per_cm3": 17.59, "volume_Å3_per_atom": 15.06, "magnetic_order": "antiferromagnetic", "kind_of_order_is_decided_in_this_method": true, "net_moment_μB_per_formula_unit": 0.0, "formation_energy_with_spin_orbit_eV_per_atom": -0.409, "band_gap_with_spin_orbit_eV": 0.0, "states_at_fermi_level_with_spin_orbit_per_eV_per_atom": 0.66, "dimensions_of_bonding": 3, "is_polar": false, "nearest_neighbours_Å": {"Pt–Ga": 2.51, "Mn–Pt": 2.65}, "neighbours": {"Mn": "12 Pt at 2.65 to 2.88 Å [cuboctahedron]", "Pt1": "3 Ga (2 at 2.64 and 1 at 2.91 Å), 8 Pt at 2.75 to 2.92 Å and 1 Mn at 2.78 Å [cuboctahedron]", "Pt2": "3 Ga (1 at 2.51 and 2 at 2.83 Å), 1 Mn at 2.65 Å and 8 Pt at 2.75 to 2.89 Å [cuboctahedron]", "Pt3": "3 Ga (1 at 2.60 and 2 at 2.68 Å), 7 Pt at 2.75 to 2.92 Å and 2 Mn at 2.88 Å [cuboctahedron]", "Pt4": "1 Ga at 2.63 Å, 9 Pt at 2.74 to 2.92 Å and 2 Mn at 2.81 Å [cuboctahedron]", "Ga": "10 Pt at 2.51 to 2.91 Å and 2 Ga at 3.11 Å [cuboctahedron]"}, "shortest_distances_of_other_pairs_Å": {"Mn–Ga": 3.83, "Mn–Mn": 3.99}, "lowest_mixture_of_other_formulas": [{"formula": "Pt3Ga", "space_group": "P4/mbm", "share_of_atoms": 0.364, "formation_energy_eV_per_atom": -0.48, "structure_is_from": "the Materials Project"}, {"formula": "MnPt3", "space_group": "Pm-3m", "share_of_atoms": 0.364, "formation_energy_eV_per_atom": -0.515, "structure_is_from": "the Materials Project"}, {"formula": "Pt2Ga", "space_group": "Pnma", "share_of_atoms": 0.273, "formation_energy_eV_per_atom": -0.576, "structure_is_by_analogy": true}], "energy_above_that_mixture_meV_per_atom": 84}, "structure": {"cell": {"a": 14.016, "b": 3.992, "c": 6.26, "beta": 108.94}, "sites": [["Mn", "2a", 0, 0, 0], ["Pt", "4i", 0.0977, 0, 0.4639], ["Pt", "4i", 0.1775, 0, 0.9334], ["Pt", "4i", 0.3522, 0, 0.7838], ["Pt", "4i", 0.456, 0, 0.27], ["Ga", "4i", 0.2816, 0, 0.3446]], "relaxed_in": "r²SCAN", "before_relaxation": {"source": "a calculated one from the Alexandria database", "space_group": "C2/m", "cell": {"a": 14.115, "b": 4.024, "c": 6.302, "beta": 108.83}, "sites": [["Mn", "2a", 0, 0, 0], ["Pt", "4i", 0.0963, 0, 0.4614], ["Pt", "4i", 0.1777, 0, 0.9327], ["Pt", "4i", 0.3533, 0, 0.7868], ["Pt", "4i", 0.4557, 0, 0.2686], ["Ga", "4i", 0.2814, 0, 0.3464]]}}, "run_times": {"relaxation_and_ground_state": ["The learned potential PET-OMat, first guess at the structure, which DFT may not use (11 atoms): 13 s on 4 vCPUs (AMD EPYC).", "Our DFT code, r²SCAN single point (11 atoms, 72 k-points, spin-polarised): 25 s on 4 vCPUs (Intel Xeon).", "Our DFT code, r²SCAN single point, 12 runs (spin-polarised): from 13 s (11 atoms, 288 k-points, light settings) to 86 s (22 atoms, 300 k-points) on 16 vCPUs (Intel Xeon), summing to 7.8 min.", "Our DFT code, r²SCAN relaxation, 3 runs (spin-polarised): from 46 s (11 atoms, 243 k-points, 6 steps) to 2.1 min (22 atoms, 300 k-points, 5 steps) on 16 vCPUs (Intel Xeon), summing to 3.9 min.", "Our DFT code, r²SCAN single point with band energies (22 atoms, 300 k-points, bands at 232 k-points, spin-polarised): 3.9 min on 16 vCPUs (Intel Xeon).", "Our DFT code, r²SCAN single point with density of states (22 atoms, 54 k-points, 432-point k-mesh for the density of states, spin-polarised): 48 s on 16 vCPUs (Intel Xeon).", "Our DFT code, r²SCAN+SOC single point with density of states (22 atoms, 54 k-points, 432-point k-mesh for the density of states): 5.3 min on 16 vCPUs (Intel Xeon).", "Together these used 5.8 vCPU-hours."]}}